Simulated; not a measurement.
{"series": "Responses to fields and strains: Hf0.5Zr0.5O2 with 2n Nd on cation sites and n anion vacancies, in a cell of 32 formula units, stress-free", "what_changes": "the number n", "about": "These values are gathered from the members' own records, and the series may have further members that aren't given here. A pair of members is compared in the methods that have both. The methods disagree on it if two put it in opposite orders, each by more than any stated margin, and it's otherwise too close to tell if one is within that margin. Signs are counted likewise. A percentage is null where the mean size is within the margin. Agreement between methods doesn't show that they're right.", "quantities": [{"quantity": "the polar phase's mean static permittivity", "methods_and_checks": ["DFT, for one domain at 0 K, from structures that the learned potential PET-MAD proposed. Each functional has its own relaxations. Against measurements, the static permittivity of stress-free cells in r²SCAN+rVV10 had errors of −31 to +145% (8 values) in HfO2 and its alloys and −11 to +27% (6 values) in ZrO2 and its alloys."], "members": [{"member": "n = 0 (Hf16Zr16O64)", "r²SCAN+rVV10": 22.9, "r²SCAN": 23.6, "PBEsol": 24.2, "LDA": 22.7, "HSE06": 22.7}, {"member": "n = 2 (Hf14Zr14Nd4O62)", "r²SCAN+rVV10": 24.6, "r²SCAN": 25.2, "PBEsol": 26.2, "LDA": 24.8, "HSE06": 24.6}, {"member": "n = 3 (Hf13Zr13Nd6O61)", "note": "In every method the polar cell lies 44 to 45% of the way from the pure phase to the tetragonal phase, so its piezoelectric constants can be far from an undistorted one's.", "r²SCAN+rVV10": 26.3, "r²SCAN": 25.9}], "agreement": {"margin": 0.3, "all methods": {"on_each_member's_sign": {"agree": 3, "disagree": 0}, "on_each_pair's_order": {"agree": 3, "disagree": 0}}, "r²SCAN against r²SCAN+rVV10": {"on_each_member's_sign": {"agree": 3, "disagree": 0}, "on_each_pair's_order": {"agree": 3, "disagree": 0}, "mean_difference": 0.3, "mean_absolute_difference_as_percent_of_the_mean_size": 2.3, "mean_absolute_difference_in_changes_between_members_as_percent_of_their_mean_size": 32.4}, "PBEsol against r²SCAN+rVV10": {"on_each_member's_sign": {"agree": 2, "disagree": 0}, "on_each_pair's_order": {"agree": 1, "disagree": 0}, "mean_difference": 1.45, "mean_absolute_difference_as_percent_of_the_mean_size": 6.1, "mean_absolute_difference_in_changes_between_members_as_percent_of_their_mean_size": 17.6}, "LDA against r²SCAN+rVV10": {"on_each_member's_sign": {"agree": 2, "disagree": 0}, "on_each_pair's_order": {"agree": 1, "disagree": 0}, "mean_difference": 0.0, "mean_absolute_difference_as_percent_of_the_mean_size": 0.8, "mean_absolute_difference_in_changes_between_members_as_percent_of_their_mean_size": 23.5}, "HSE06 against r²SCAN+rVV10": {"on_each_member's_sign": {"agree": 2, "disagree": 0}, "on_each_pair's_order": {"agree": 1, "disagree": 0}, "mean_difference": -0.1, "mean_absolute_difference_as_percent_of_the_mean_size": 0.4, "mean_absolute_difference_in_changes_between_members_as_percent_of_their_mean_size": 11.8}}}, {"quantity": "the polar phase's e33, in C/m²", "methods_and_checks": ["DFT, for one domain at 0 K, from structures that the learned potential PET-MAD proposed. Each functional has its own relaxations. Signs are for an axis along the polarisation, as counted from the fluorite structure. This quantity wasn't checked against measurements in HfO2 or ZrO2."], "members": [{"member": "n = 0 (Hf16Zr16O64)", "r²SCAN+rVV10": -1.52, "r²SCAN": -1.37, "PBEsol": -1.44, "LDA": -1.61, "HSE06": -1.35}, {"member": "n = 2 (Hf14Zr14Nd4O62)", "r²SCAN": -0.87, "PBEsol": -0.9, "LDA": -1.19, "HSE06": -0.82}, {"member": "n = 3 (Hf13Zr13Nd6O61)", "note": "In every method the polar cell lies 44 to 45% of the way from the pure phase to the tetragonal phase, so its piezoelectric constants can be far from an undistorted one's.", "r²SCAN": -0.17}]}, {"quantity": "the polar phase's d33 with its plane clamped, in pm/V", "methods_and_checks": ["DFT, for one domain at 0 K, from structures that the learned potential PET-MAD proposed. Each functional has its own relaxations. Signs are for an axis along the polarisation, as counted from the fluorite structure. This quantity wasn't checked against measurements in HfO2 or ZrO2."], "members": [{"member": "n = 0 (Hf16Zr16O64)", "r²SCAN+rVV10": -3.88, "r²SCAN": -3.48, "PBEsol": -3.82, "LDA": -4.16, "HSE06": -3.32}, {"member": "n = 2 (Hf14Zr14Nd4O62)", "r²SCAN": -2.25, "PBEsol": -2.36, "LDA": -3.17, "HSE06": -2.07}, {"member": "n = 3 (Hf13Zr13Nd6O61)", "note": "In every method the polar cell lies 44 to 45% of the way from the pure phase to the tetragonal phase, so its piezoelectric constants can be far from an undistorted one's.", "r²SCAN": -0.42}]}, {"quantity": "the tetragonal phase's mean static permittivity", "methods_and_checks": ["DFT, for one domain at 0 K, from structures that the learned potential PET-MAD proposed. Each functional has its own relaxations. Against measurements, the static permittivity of stress-free cells in r²SCAN+rVV10 had errors of −31 to +145% (8 values) in HfO2 and its alloys and −11 to +27% (6 values) in ZrO2 and its alloys."], "members": [{"member": "n = 0 (Hf16Zr16O64)", "r²SCAN+rVV10": 60.2, "r²SCAN": 77.3, "PBEsol": 63.4, "LDA": 46.2, "HSE06": 62.9}, {"member": "n = 2 (Hf14Zr14Nd4O62)", "note": "In r²SCAN+rVV10, r²SCAN and PBEsol the tetragonal cell has distorted with the cell's own period, and only 67 to 76% of the Hf and Zr that could have eight bonds keep them. That can halve its permittivity.", "r²SCAN+rVV10": 36.1, "r²SCAN": 45.8, "PBEsol": 38.4, "LDA": 33.6, "HSE06": 42.3}, {"member": "n = 3 (Hf13Zr13Nd6O61)", "note": "In r²SCAN+rVV10 it's nearer to the cubic phase than to the tetragonal one. In every method the tetragonal cell has distorted with the cell's own period, and only 31 to 37% of the Hf and Zr that could have eight bonds keep them. That can halve its permittivity. In r²SCAN+rVV10 the tetragonal cell would deform if it were wholly free, so its permittivity is only that of a held cell. The other methods weren't tested for that.", "PBEsol": 30.0, "LDA": 27.0, "HSE06": 29.7}]}, {"quantity": "the monoclinic phase's mean static permittivity", "methods_and_checks": ["DFT, for one domain at 0 K, from structures that the learned potential PET-MAD proposed. Each functional has its own relaxations. Against measurements, the static permittivity of stress-free cells in r²SCAN+rVV10 had errors of −31 to +145% (8 values) in HfO2 and its alloys and −11 to +27% (6 values) in ZrO2 and its alloys."], "members": [{"member": "n = 0 (Hf16Zr16O64)", "r²SCAN+rVV10": 18.5, "r²SCAN": 18.8, "PBEsol": 19.4, "LDA": 18.5, "HSE06": 18.1}, {"member": "n = 2 (Hf14Zr14Nd4O62)", "r²SCAN+rVV10": 18.9, "r²SCAN": 19.4, "PBEsol": 19.8, "LDA": 18.6, "HSE06": 18.7}, {"member": "n = 3 (Hf13Zr13Nd6O61)", "note": "Its own record lists a doubt. Of two searches for the stress-free monoclinic phase, before any neutral vacancy was added, the less distorted cell was kept, which lay 18% of the way to another phase or variant. The other, at 26%, was 4 meV per formula unit lower in r²SCAN+rVV10.", "r²SCAN+rVV10": 18.9, "r²SCAN": 19.3, "PBEsol": 19.5, "LDA": 18.5, "HSE06": 18.5}], "agreement": {"all methods": {"on_each_member's_sign": {"agree": 3, "disagree": 0}, "on_each_pair's_order": {"agree": 0, "disagree": 0, "too_close_to_tell": 3}}, "r²SCAN against r²SCAN+rVV10": {"on_each_member's_sign": {"agree": 3, "disagree": 0}, "on_each_pair's_order": {"agree": 2, "disagree": 0, "too_close_to_tell": 1}, "mean_difference": 0.4, "mean_absolute_difference_as_percent_of_the_mean_size": 2.1, "mean_absolute_difference_in_changes_between_members_as_percent_of_their_mean_size": 50.0}, "PBEsol against r²SCAN+rVV10": {"on_each_member's_sign": {"agree": 3, "disagree": 0}, "on_each_pair's_order": {"agree": 1, "disagree": 0, "too_close_to_tell": 2}, "mean_difference": 0.8, "mean_absolute_difference_as_percent_of_the_mean_size": 4.3, "mean_absolute_difference_in_changes_between_members_as_percent_of_their_mean_size": 75.0}, "LDA against r²SCAN+rVV10": {"on_each_member's_sign": {"agree": 3, "disagree": 0}, "on_each_pair's_order": {"agree": 0, "disagree": 0, "too_close_to_tell": 3}, "mean_difference": -0.233, "mean_absolute_difference_as_percent_of_the_mean_size": 1.2, "mean_absolute_difference_in_changes_between_members_as_percent_of_their_mean_size": 100.0}, "HSE06 against r²SCAN+rVV10": {"on_each_member's_sign": {"agree": 3, "disagree": 0}, "on_each_pair's_order": {"agree": 2, "disagree": 0, "too_close_to_tell": 1}, "mean_difference": -0.333, "mean_absolute_difference_as_percent_of_the_mean_size": 1.8, "mean_absolute_difference_in_changes_between_members_as_percent_of_their_mean_size": 50.0}}}]}